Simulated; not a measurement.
{"formula": "ThN", "space_group": "Fm-3m", "property": "relaxed structure and ground state", "method": {"name": "PBEsol", "program": "dft", "in_general": "The crystal is relaxed with density functional theory in a plane-wave PAW code, using PBEsol, a GGA functional, with spin. DFT starts from a learned potential's guess (PET-MAD or PET-OMat) where that lies near the starting structure, and from the starting structure too where the guess goes far. A few collinear magnetic orders are tried wherever a moment survives, and the relaxation keeps the starting symmetry unless such an order lowers it. All this is at 0 K, for perfectly ordered crystals, without zero-point energy, spin–orbit coupling, a Hubbard U or long-range dispersion forces."}, "notes": ["Thorium has no stable isotope, so this crystal is radioactive."], "values": {"volume_Å3_per_atom": 16.82, "density_g_per_cm3": 12.15, "formation_energy_eV_per_atom": -1.675, "band_gap_eV": 0.0, "magnetic_order": "none"}, "structure": {"cell": {"a": 5.124}, "sites": [["Th", "4a", 0, 0, 0], ["N", "4b", 0.5, 0.5, 0.5]], "relaxed_in": "PBEsol", "starting_structure": "a measured one from the Crystallography Open Database", "before_relaxation": {"space_group": "Fm-3m", "cell": {"a": 5.15}, "sites": [["Th", "4a", 0, 0, 0], ["N", "4b", 0.5, 0.5, 0.5]]}}, "measured": ["Measured at an unlisted temperature: a = 5.150 Å (Holleck and Smailos, Journal of Nuclear Materials 91, 237, 1980; COD 1538279). The relaxed volume is 1.5% smaller."], "notes_on_the_results": {"notes": ["Relaxed ThN: space group Fm-3m, 2 atoms in the primitive cell, 16.82 Å³ per atom, 12.15 g/cm³", "Neighbours: Th has 6 N at 2.56 Å and 12 Th at 3.62 Å [ThN₆ octahedron]. N has 6 Th at 2.56 Å.", "Formation energy: −1.675 eV per atom, from fcc Th (space group Fm-3m) and N₂ molecules.", "Magnetism: no moments. No lower state came from starting with parallel spins.", "Band gap (PBEsol): none, so it is a metal. The density of states at the Fermi level, averaged over about 0.1 eV, is 0.51 per eV per atom."]}, "run_times": {"this_calculation": ["PBEsol single point, 4 runs (2 atoms): from 3 s (7×7×7 k-mesh, spin-polarised) to 3 s (12×12×12 k-mesh, spin-polarised, light settings) on 4 vCPUs (AMD EPYC), summing to 12 s.", "PBEsol relaxation, 2 runs (2 atoms): 4 s (14×14×14 k-mesh, 4 steps) and 8 s (18×18×18 k-mesh, 3 steps) on 4 vCPUs.", "PBEsol single point with band energies (2 atoms, 11×11×11 k-mesh, bands at 199 k-points): 3 s on 4 vCPUs (AMD EPYC).", "Together these used 1.8 vCPU-minutes."]}}